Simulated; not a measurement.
{"formula": "Cs2LiAlH6", "space_group": "P-3m1", "property": "effective masses", "method": {"name": "r²SCAN without spin–orbit coupling or phonons, as the bare bands' conductivity masses, averaged over each edge's carriers at 300 K", "program": "The DFT code and BoltzTraP2 26.3.1", "known_error": "In our tests against HSE06 with spin–orbit coupling, r²SCAN's mean masses were 8% off for the electrons of 12 semiconductors and 13% off for the holes of nine, which were mostly too light."}, "notes": ["A carrier's mass is the harmonic mean over directions.", "The distance to the next band is the least at one k-point, among the states within 0.1 eV of the edge.", "The remaining notes are on the crystal's structure and ground state.", "The gap in r²SCAN is typically 20 to 30% too narrow, by our tests."], "structure": {"cell": {"a": 6.175, "c": 4.92}, "sites": [["Cs", "2d", "1/3", "2/3", 0.2458], ["Li", "1a", 0, 0, 0], ["Al", "1b", 0, 0, 0.5], ["H", "6i", 0.1311, 0.8689, 0.7175]], "relaxed_in": "r²SCAN", "starting_structure": "a calculated one, made by putting other elements into a structure from the Materials Project or the Crystallography Open Database and relaxing it with the learned potential PET-OMat"}, "values": {"electron_mass_mₑ": 0.45, "electron_masses_by_direction_mₑ": {"in the ab plane": 0.43, "along c": 0.48}, "electron_density_of_states_mass_mₑ": 0.44, "effective_density_of_conduction_states_at_300_K_per_cm3": 7.4e+18, "conduction_bottom_at": "Γ", "distance_to_the_next_conduction_band_eV": 1.03, "hole_mass_mₑ": 1.5, "hole_masses_by_direction_mₑ": {"in the ab plane": 3.4, "along c": 0.72}, "hole_density_of_states_mass_mₑ": 5.9, "effective_density_of_valence_states_at_300_K_per_cm3": 3.6e+20, "valence_top_at": "M", "distance_to_the_next_valence_band_eV": 0.0}, "ground_state": {"method": "r²SCAN", "program": "dft", "energy_above_hull_meV_per_atom": 0, "magnetic_order": "none"}, "run_times": {"this_property": ["r²SCAN single point with band energies (10 atoms, 80 k-points, bands at 53 k-points): 7 s on 4 vCPUs (AMD EPYC).", "r²SCAN single point with band energies, 4 runs (10 atoms, 80 k-points): from 6 s (bands at 250 k-points) to 9 s (bands at 152 k-points) on 16 vCPUs, summing to 28 s.", "BoltzTraP2, band interpolation and Boltzmann transport (10 atoms, 3 bands, 419 irreducible k-points): 7 s on 4 vCPUs (AMD EPYC).", "Together these used 8.4 vCPU-minutes."]}}